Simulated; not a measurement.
{"formula": "Na5NpO4", "space_group": "C2/m", "property": "magnetic ground state among collinear orders", "method": {"name": "r²SCAN", "program": "dft", "known_error": "On compounds of Ce, Yb and the actinides in our tests, it told rightly whether a magnet has a net moment or is an antiferromagnet in 29 of 41, and gave moments to 30 of 43 that have no magnetic order."}, "notes": ["The moments are spins alone, and a site's is that within a sphere whose radius is about 0.4 of its atom's shortest bond.", "The values with spin–orbit coupling rest on a further run, with no atom moved and the spins started along c. All the others leave it out. A small change in an actinide's spin doesn't show that the coupling matters little.", "A partly filled 5f shell has several states in r²SCAN, and a calculation can end in one that is up to 0.1 eV per atom above the lowest, with another gap and another ranking of the magnetic orders.", "The moments on neptunium are the spins alone, without the orbital moment, which opposes the spin and is usually as large or larger. The real moments on neptunium, and their order, may be quite different, or they may vanish.", "The fillings of the 5f orbitals in these states weren't compared, so some of the difference between them may not be a coupling of the spins.", "r²SCAN puts the filled 5f levels of neptunium too high and the empty ones too low, so the real gap may be much wider than r²SCAN's, as it was by 1.5 to 2 eV in our tests of three dioxides.", "The ground state's two gaps alone don't show whether spin–orbit coupling has inverted the bands.", "With spin–orbit coupling a gap in r²SCAN is usually too narrow, unless the bands are inverted, so it needn't be nearer the real one than the gap without."], "caution": "Some of these results are doubtful; see the notes after them.", "structure": {"cell": {"a": 14.389, "b": 3.493, "c": 6.831, "beta": 99.77}, "sites": [["Na", "2a", 0, 0, 0], ["Na", "4i", 0.3218, 0, 0.6355], ["Na", "4i", 0.3396, 0, 0.2041], ["Np", "2c", 0, 0, 0.5], ["O", "4i", 0.1529, 0, 0.5728], ["O", "4i", 0.4944, 0, 0.7264]], "relaxed_in": "r²SCAN", "starting_structure": "a calculated one from the Alexandria database"}, "values": {"magnetic_order": "antiferromagnetic", "kind_of_order_is_decided_in_this_method": true, "net_moment_μB_per_formula_unit": 0.0, "site_moments_μB": {"Np": [2.53, -2.53]}, "with_spin_orbit": {"sizes_of_spin_moments_μB": {"Np": 2.37}}, "without_it_on_the_same_k_points": {"sizes_of_spin_moments_μB": {"Np": 2.53}}, "list_of_orders": [{"order": "the ground state's order (spins opposed in all of the Np–Np pairs at 3.48 Å, all at 6.84 Å and half at 7.39 Å)", "energy_meV_per_magnetic_atom": -13.7}, {"order": "spins opposed in all of the Np–Np pairs at 3.48 Å, half at 6.84 Å and half at 7.39 Å", "energy_meV_per_magnetic_atom": -13.3}, {"order": "spins opposed in all of the Np–Np pairs at 3.48 Å, none at 6.84 Å and half at 7.39 Å", "energy_meV_per_magnetic_atom": -11.4}, {"order": "parallel spins", "energy_meV_per_magnetic_atom": 0}]}, "ground_state": {"method": "r²SCAN", "program": "dft", "energy_above_hull_meV_per_atom": 50}, "notes_on_the_results": {"notes": ["By their coarse meshes of k-points, the list's energies can be several meV off.", "Spins are opposed in all of the Np–Np pairs at 3.49 Å. The spins form alternating (1 1 −1) layers, 3.1 Å apart.", "This is the lowest state found from ten collinear starts. The list's distances and energies, per Np, are from rougher runs with fewer k-points, on the structure relaxed from parallel spins. With the two compared states relaxed and with the full k-points, this state lies 31 meV per Np below parallel spins. The list leaves out further states, from +0.4 up. In the list, the state at 0 is a metal.", "In its magnetic order, a distortion strains the crystal by up to 0.2%, which is averaged out in the structure that is given."]}}